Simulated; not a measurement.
{"formula": "C7H6OS", "space_group": "P-1", "property": "orbital make-up of the electronic states", "method": {"name": "r²SCAN+rVV10, with Löwdin's projections of the states", "program": "our DFT code", "known_error": "In our tests on 61 crystals, our DFT code and VASP agreed within 0.05 eV on a centre and 1 point on a share nine times in ten, but another choice of orbitals often changes a share by 10 to 60% of itself, and typically moves a centre by 0.1 eV, or by 0.3 for an early metal's d and 0.7 for a metal's p."}, "notes": ["Our DFT code projects the states on free atoms' orbitals, made orthogonal by Löwdin's method, and our own script averages over energy, so counts and shares are approximate.", "A shell's centre is the mean energy of the middle 80% of its filled states, over all its element's atoms, and its marks are the means around their 10% and 90% points. Its count includes its share of the bonds, so a formally empty shell has one too.", "What a shell has below the lowest energy that is counted, as in the 2s bands of N, O and F, is left out, so its count can be short.", "Energies are from the valence-band top, and states are counted down to −12 eV. A shell may have gaps between its marks, so its centre is a mean and needn't be a level. Weight in a distant band can pull a mark far out, and the centre too.", "The shares of the highest filled and the lowest empty state are means over any states that are degenerate with them. Those within 0.3 eV can differ, since a flatter band nearby can outweigh that state.", "The rest of the states lies in shells that aren't named, such as most elements' outer s, or in no orbital, as between the atoms.", "The remaining notes are on the crystal's structure and ground state.", "In a crystal of molecules, the gap in r²SCAN+rVV10 was typically 35 to 45% narrower than by G₀W₀ in our tests."], "structure": {"cell": {"a": 6.597, "b": 7.314, "c": 13.068, "alpha": 82.86, "beta": 85.82, "gamma": 70.69}, "sites": [["C", "2i", 0.0287, 0.0673, 0.1617], ["C", "2i", 0.0682, 0.3864, 0.357], ["C", "2i", 0.1145, 0.4572, 0.2524], ["C", "2i", 0.1324, 0.9585, 0.2542], ["C", "2i", 0.1959, 0.5907, 0.0794], ["C", "2i", 0.2096, 0.0738, 0.0828], ["C", "2i", 0.286, 0.2874, 0.4059], ["C", "2i", 0.3115, 0.7705, 0.4085], ["C", "2i", 0.3325, 0.4113, 0.2313], ["C", "2i", 0.3537, 0.8952, 0.2412], ["C", "2i", 0.3799, 0.4874, 0.1313], ["C", "2i", 0.4229, 0.9565, 0.1345], ["C", "2i", 0.458, 0.7872, 0.3304], ["C", "2i", 0.4596, 0.2955, 0.3215], ["H", "2i", 0.1869, 0.0152, 0.013], ["H", "2i", 0.1828, 0.6684, 0.0026], ["H", "2i", 0.1974, 0.2264, 0.0611], ["H", "2i", 0.2979, 0.1391, 0.4382], ["H", "2i", 0.2884, 0.3679, 0.4707], ["H", "2i", 0.3405, 0.696, 0.4853], ["H", "2i", 0.3702, 0.2794, 0.6615], ["H", "2i", 0.4274, 0.6363, 0.6569], ["H", "2i", 0.4428, 0.8495, 0.698], ["H", "2i", 0.4595, 0.5312, 0.9006], ["H", "2i", 0.4686, 0.9585, 0.8644], ["H", "2i", 0.5107, 0.8291, 0.0945], ["O", "2i", 0.1068, 0.5961, 0.5996], ["O", "2i", 0.1636, 0.8585, 0.8543], ["S", "2i", 0.0492, 0.8846, 0.375], ["S", "2i", 0.0346, 0.4059, 0.849]], "relaxed_in": "r²SCAN+rVV10", "starting_structure": "a measured one from the Crystallography Open Database"}, "values": {"filled_shells": {"C 2p": {"electrons_per_atom": 2.8, "centre_eV": -4.5, "lower_mark_eV": -8.7, "upper_mark_eV": -0.8}, "H 1s": {"electrons_per_atom": 0.7, "centre_eV": -5.38, "lower_mark_eV": -10.0, "upper_mark_eV": -2.5}, "O 2p": {"electrons_per_atom": 4.6, "centre_eV": -3.03, "lower_mark_eV": -6.5, "upper_mark_eV": -0.2}, "S 3p": {"electrons_per_atom": 3.7, "centre_eV": -3.14, "lower_mark_eV": -7.0, "upper_mark_eV": -0.5}}, "shares_within_0.3_eV_of_the_valence_band_top_percent": {"O 2p": 45, "C 2p": 44, "S 3p": 6, "H 1s": 2, "the rest": 3}, "shares_within_0.3_eV_of_the_conduction_band_bottom_percent": {"C 2p": 66, "O 2p": 13, "S 3p": 12, "H 1s": 5, "the rest": 4}, "shares_of_the_highest_filled_state_percent": {"C 2p": 54, "O 2p": 36, "S 3p": 6, "H 1s": 2, "the rest": 2}, "shares_of_the_lowest_empty_state_percent": {"C 2p": 67, "O 2p": 12, "S 3p": 12, "H 1s": 5, "the rest": 5}}, "ground_state": {"method": "r²SCAN+rVV10", "program": "our DFT code", "energy_above_hull_meV_per_atom": 191, "magnetic_order": "none"}, "run_times": {"this_property": ["Our DFT code, r²SCAN+rVV10 single point with density of states (60 atoms, 48 k-points, 360-point k-mesh for the density of states): 3.1 min on 16 vCPUs (Intel Xeon)."]}}